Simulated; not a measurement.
{"formula": "Ti4GaSnN2", "space_group": "P-6m2", "property": "Bader charges", "method": {"name": "r²SCAN, with Bader's analysis of the density", "program": "our DFT code", "known_error": "In our tests on over 100 crystals, our DFT code's and VASP's mean charges of an element differed by 0.01 e in the median, and by about 0.3 e at most, in perchlorates, where our DFT code's match a calculation with all the electrons."}, "notes": ["Sites are numbered by element in the order of the structure's list, and are given only where an element's atoms differ by 0.05 e or more.", "A Bader charge is not an oxidation state: in a salt it's usually smaller, and in an alloy it also counts how the atoms share the space.", "Our own script averages the atoms' charges, and gives any maximum of the density on a bond between two like atoms of a non-metal or metalloid to those atoms.", "Electrons between the atoms, as in an electride, count as an atom's unless the density has a maximum there.", "The values leave out spin–orbit coupling."], "values": {"mean_charges_e": {"Ti": 1.44, "Ga": -1.01, "Sn": -0.92, "N": -1.92}, "charges_of_unlike_sites_e": {"Ti1": 1.41, "Ti2": 1.47}, "mean_basin_volumes_Å3": {"Ti": 9.9, "Ga": 21.4, "Sn": 24.2, "N": 11.7}}, "structure": {"cell": {"a": 3.047, "c": 13.513}, "sites": [["Ti", "2g", 0, 0, 0.3279], ["Ti", "2h", "1/3", "2/3", 0.159], ["Ga", "1a", 0, 0, 0], ["Sn", "1d", "1/3", "2/3", 0.5], ["N", "2i", "2/3", "1/3", 0.2421]], "relaxed_in": "r²SCAN", "starting_structure": "a calculated one from the Open Quantum Materials Database"}, "ground_state": {"method": "r²SCAN", "program": "our DFT code", "energy_above_hull_meV_per_atom": 24, "magnetic_order": "none"}, "run_times": {"this_property": ["Our DFT code, r²SCAN single point with Bader charges (8 atoms, 1,024 k-points): 29 s on 4 vCPUs (AMD EPYC)."]}}